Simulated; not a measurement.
{"material": "amorphous Sb₁₆Ge₁₅Sn₇Se₆₂", "family": "infrared chalcogenide glasses", "design": {"base": "Se", "second": "Sn", "second_percent": 7, "third": "Sb", "third_percent": 16, "fourth": "Ge", "fourth_percent": 15}, "nominal_atomic_percent": {"Ge": 15.0, "Sb": 16.0, "Se": 62.0, "Sn": 7.0}, "method": "One cell of this glass, which learned potentials quenched from the melt and DFT then relaxed. One cell's values scatter about the glass's. The melts were cooled under a load, which was chosen to bring six trial glasses near their measured densities. So fast a quench leaves more disorder than a real glass has, and the composition may really crystallise or unmix. VASP then calculated the cells in r²SCAN+rVV10 at one k-point, without spin. A cell counts as relaxed if no force is over 0.15 eV/Å. A learned potential proposes how the ions follow a strain or a field, and directions in which it slides are pinned. That can leave one cell's modulus a fifth too high. The moduli are Voigt's averages, an upper bound. Neighbours are counted within 0.4 Å of the sum of their covalent radii but not across four-membered rings, and their means are over the atoms. The mean bond length averages each kind of bond's median. The formation energy is from the elements' crystals and molecules, whose runs had their own cutoff and k-meshes, with no correction. The electrons' responses are plain r²SCAN's. The spectrum is of independent electrons on a finer mesh, with the empty bands raised by HSE06's shift. Tauc's line is fitted where α is 100,000 to 400,000 per cm. The index is at 1550 nm, from that spectrum alone. The index leaves out the defects' absorption, below the Tauc gap or under 0.25 eV in r²SCAN. A nearly gapless cell's index can be a fifth from the others'.", "check_against_measurements": {"summary": "Against measurements on chalcogenide films and glasses, this method's mean error, and its root-mean-square error in a change, were: density 3% low and 4% (32 cases, and 1 with no value); Young's modulus 14% low and 20% (32 cases); index 7% high and 11% (18 cases); dielectric constant κ 4% high and 24% (8 cases, and 2 with no value); Tauc gap 22% low and 29% (27 cases). Over amorphous materials of all sorts, they were 1% high and 2% for 50 bond lengths, and 1% high and 13% for 53 coordination numbers. Between like materials the Tauc gap did no better than predicting no change. There were too few cases to judge dielectric constant κ. No formation energy or thermal conductivity was compared.", "properties": {"density": {"bar": "met", "least_change_taken_as_resolved": "10%"}, "Young's modulus": {"bar": "missed, with an error in a change of 20%, against a bar of 13% and 44% for predicting no change", "least_change_taken_as_resolved": "22%"}, "refractive index": {"bar": "missed, with an error in a change of 11%, against a bar of 3.5% and 22% for predicting no change", "least_change_taken_as_resolved": "13%"}, "mean bond length": {"bar": "missed, with an error in a change of 2.7% among films, against a bar of 2% and 22% for predicting no change", "least_change_taken_as_resolved": "4%"}, "mean coordination number": {"bar": "missed, with an error in a change of 13% (15% among films), against a bar of 10% and 69% for predicting no change", "least_change_taken_as_resolved": "17%"}}, "failed": {"Tauc gap, between like materials": "an error in a change of 29%, against a bar of 9% and 24% for predicting no change"}}, "atoms_in_the_cell": {"Ge": 15, "Sb": 16, "Se": 62, "Sn": 7}, "density_g_per_cm3": 4.679, "youngs_modulus_gpa": 18.26, "mean_coordination": 2.62, "mean_bond_length_angstrom": 2.521, "formation_energy_ev_per_atom": -0.241, "static_dielectric_constant": 15.824, "refractive_index": 2.8, "tauc_gap_ev": 1.647, "bulk_modulus_gpa": 13.381, "shear_modulus_gpa": 7.175, "electronic_dielectric_constant": 7.599, "hse06_gap_between_levels_at_gamma_ev": 1.363, "failures": [], "structure_from_the_learned_potential": {"cubic_cell_side_angstrom": 14.487, "positions_angstrom": {"Ge": [[3.606, 12.082, 9.944], [4.137, 1.686, 1.704], [12.616, 1.134, 14.275], [14.481, 2.396, 8.929], [1.443, 14.344, 0.1], [7.142, 8.525, 1.144], [9.274, 0.49, 6.261], [10.538, 12.195, 4.337], [12.552, 13.623, 9.403], [2.59, 13.485, 3.437], [0.229, 6.494, 2.662], [1.92, 8.551, 8.262], [12.075, 6.157, 4.912], [10.062, 11.894, 7.821], [8.508, 6.836, 4.033]], "Sb": [[7.516, 1.546, 3.421], [5.69, 0.463, 8.18], [11.249, 10.153, 1.833], [9.518, 13.725, 14.068], [11.909, 4.364, 0.162], [2.101, 5.065, 0.347], [2.774, 12.688, 6.616], [9.14, 7.182, 12.366], [8.912, 7.988, 7.476], [9.161, 2.436, 12.278], [11.898, 3.199, 6.587], [2.088, 7.535, 11.751], [4.841, 9.832, 13.037], [5.7, 5.044, 3.659], [2.56, 4.964, 8.708], [5.87, 7.695, 9.386]], "Se": [[11.696, 14.121, 12.627], [14.05, 0.386, 1.486], [2.624, 1.367, 3.457], [9.786, 10.427, 9.595], [9.305, 14.055, 8.473], [4.746, 5.165, 11.745], [5.457, 7.048, 0.332], [0.69, 13.615, 12.522], [12.562, 11.069, 3.901], [2.977, 1.612, 14.108], [9.322, 11.936, 2.345], [9.295, 7.819, 0.499], [8.281, 6.457, 9.472], [1.502, 2.748, 10.711], [9.031, 11.126, 5.862], [7.313, 3.182, 13.943], [4.738, 12.287, 12.163], [4.345, 12.381, 4.552], [9.276, 2.824, 6.48], [6.847, 9.15, 11.473], [4.693, 3.981, 1.46], [1.437, 9.689, 13.028], [0.879, 3.694, 7.129], [2.513, 12.56, 1.257], [11.081, 14.465, 4.818], [7.043, 8.663, 3.501], [13.476, 2.963, 13.085], [6.642, 9.278, 7.518], [3.549, 9.537, 9.792], [10.72, 2.065, 0.886], [8.071, 5.054, 2.545], [8.243, 3.136, 9.952], [3.144, 6.958, 7.028], [7.299, 14.167, 5.232], [0.238, 6.08, 13.01], [9.429, 11.24, 13.168], [6.386, 10.69, 0.467], [5.616, 12.351, 8.45], [7.891, 5.965, 6.099], [0.298, 4.204, 2.039], [7.782, 0.059, 12.384], [14.308, 7.042, 4.896], [5.046, 0.943, 10.777], [12.861, 7.526, 1.519], [13.691, 11.545, 10.513], [4.858, 3.919, 7.937], [12.02, 8.566, 12.058], [5.816, 2.795, 4.885], [10.676, 5.017, 12.361], [11.731, 5.716, 7.22], [12.359, 12.147, 7.29], [5.978, 0.223, 1.738], [3.331, 0.73, 7.197], [11.794, 4.218, 3.742], [2.298, 7.227, 1.827], [0.698, 10.084, 7.071], [0.806, 13.229, 4.964], [0.401, 7.454, 9.754], [0.221, 0.012, 8.423], [12.204, 2.72, 9.3], [13.172, 11.209, 0.216], [10.595, 7.942, 4.238]], "Sn": [[13.829, 8.522, 13.853], [7.574, 11.903, 10.814], [12.921, 9.7, 8.609], [5.736, 3.355, 10.268], [6.885, 5.592, 13.189], [2.177, 0.166, 10.421], [11.931, 11.156, 12.413]]}}, "structure_relaxed_by_dft": {"cubic_cell_side_angstrom": 14.597, "positions_angstrom": {"Ge": [[3.427, 12.148, 10.114], [4.128, 1.696, 1.732], [12.62, 1.124, 14.515], [0.019, 2.389, 9.054], [1.304, 14.448, 0.249], [7.258, 8.568, 1.061], [9.354, 0.464, 6.267], [10.698, 12.262, 4.369], [12.69, 13.703, 9.571], [2.557, 13.626, 3.556], [0.231, 6.553, 2.667], [1.919, 8.591, 8.369], [12.175, 6.155, 4.903], [10.172, 11.992, 7.867], [8.617, 6.866, 4.014]], "Sb": [[7.524, 1.544, 3.402], [5.636, 0.523, 8.303], [11.355, 10.19, 1.875], [9.429, 13.779, 14.095], [11.93, 4.399, 0.172], [2.106, 5.124, 0.341], [2.761, 12.894, 6.77], [9.306, 7.253, 12.402], [8.964, 8.062, 7.506], [9.258, 2.42, 12.299], [12.012, 3.172, 6.619], [2.105, 7.53, 11.825], [4.931, 9.91, 13.098], [5.775, 5.092, 3.563], [2.638, 4.966, 8.785], [5.916, 7.762, 9.393]], "Se": [[11.743, 14.166, 12.884], [14.023, 0.359, 1.646], [2.652, 1.405, 3.529], [9.875, 10.501, 9.626], [9.353, 14.144, 8.49], [4.961, 5.348, 11.701], [5.588, 7.061, 0.266], [0.501, 13.753, 12.78], [12.697, 11.076, 3.944], [2.858, 1.59, 14.299], [9.514, 12.057, 2.35], [9.425, 7.905, 0.412], [8.321, 6.505, 9.483], [1.412, 2.831, 10.895], [9.167, 11.217, 5.88], [7.384, 3.206, 13.934], [4.764, 12.359, 12.255], [4.279, 12.466, 4.664], [9.4, 2.807, 6.463], [6.906, 9.234, 11.464], [4.739, 3.977, 1.404], [1.47, 9.685, 13.1], [0.924, 3.693, 7.253], [2.429, 12.679, 1.384], [11.218, 14.527, 4.891], [7.197, 8.713, 3.422], [13.535, 2.918, 13.304], [6.72, 9.411, 7.565], [3.581, 9.537, 9.877], [10.703, 2.116, 0.909], [8.192, 5.061, 2.538], [8.43, 3.185, 9.96], [3.113, 6.982, 7.105], [7.365, 14.293, 5.233], [0.229, 6.117, 13.122], [9.489, 11.307, 13.174], [6.514, 10.743, 0.403], [5.458, 12.515, 8.582], [7.904, 6.072, 6.083], [0.316, 4.261, 2.038], [7.885, 0.062, 12.265], [14.402, 7.068, 4.914], [5.06, 1.148, 10.838], [12.96, 7.588, 1.531], [13.823, 11.639, 10.68], [4.957, 3.997, 7.941], [12.142, 8.607, 12.126], [5.873, 2.869, 4.855], [10.797, 5.066, 12.436], [11.792, 5.691, 7.209], [12.499, 12.278, 7.422], [5.956, 0.208, 1.75], [3.34, 0.829, 7.213], [11.887, 4.252, 3.678], [2.305, 7.29, 1.83], [0.728, 10.169, 7.183], [0.782, 13.441, 5.108], [0.394, 7.489, 9.854], [0.316, 14.569, 8.726], [12.291, 2.673, 9.298], [13.289, 11.19, 0.185], [10.71, 7.965, 4.229]], "Sn": [[13.943, 8.558, 13.962], [7.557, 11.982, 10.718], [13.044, 9.828, 8.71], [5.925, 3.478, 10.266], [7.056, 5.644, 13.234], [2.185, 0.211, 10.849], [12.004, 11.205, 12.515]]}}, "run_times": ["melt and quench on a learned NEP in LAMMPS, and an anneal on PET-MAD-S 1.6, 6 runs (100 atoms): 708 to 761 s each on 4 vCPUs (Intel Xeon).", "r²SCAN+rVV10 relaxation in VASP, 6 runs (100 atoms): 582 to 1,199 s each on 16 vCPUs (AMD EPYC, Intel Xeon).", "r²SCAN response to a field in VASP, 4 runs (100 atoms): 1,131 to 2,944 s each on 16 vCPUs (AMD EPYC, Intel Xeon).", "r²SCAN+rVV10 force constants in VASP, 4 runs (100 atoms): 700 to 775 s each on 16 vCPUs (AMD EPYC, Intel Xeon).", "r²SCAN+rVV10 elastic constants in VASP, 6 runs (100 atoms): 815 to 1,052 s each on 16 vCPUs (AMD EPYC, Intel Xeon).", "HSE06 levels in VASP, 4 runs (100 atoms): 165 to 309 s each on 16 vCPUs (AMD EPYC, Intel Xeon).", "r²SCAN optical spectrum in VASP, 4 runs (100 atoms): 495 to 750 s each on 16 vCPUs (AMD EPYC, Intel Xeon)."]}